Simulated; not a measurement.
{"formula": "CsLiYI5", "space_group": "C2/c", "property": "orbital make-up of the electronic states", "method": {"name": "r²SCAN+rVV10, with Löwdin's projections of the states", "program": "our DFT code", "known_error": "In our tests on 61 crystals, our DFT code and VASP agreed within 0.05 eV on a centre and 1 point on a share nine times in ten, but another choice of orbitals often changes a share by 10 to 60% of itself, and typically moves a centre by 0.1 eV, or by 0.3 for an early metal's d and 0.7 for a metal's p."}, "notes": ["Our DFT code projects the states on free atoms' orbitals, made orthogonal by Löwdin's method, and our own script averages over energy, so counts and shares are approximate.", "A shell's centre is the mean energy of the middle 80% of its filled states, over all its element's atoms, and its marks are the means around their 10% and 90% points. Its count includes its share of the bonds, so a formally empty shell has one too.", "Energies are from the valence-band top, and states are counted down to −17 eV. A shell may have gaps between its marks, so its centre is a mean and needn't be a level. Weight in a distant band can pull a mark far out, and the centre too.", "The shares of the highest filled and the lowest empty state are means over any states that are degenerate with them. Those within 0.3 eV can differ, since a flatter band nearby can outweigh that state.", "The rest of the states lies in shells that aren't named, such as most elements' outer s, or in no orbital, as between the atoms. Most metals' empty p shells aren't projected on, so their neighbours' counts and shares take in part of that weight.", "The empty d shell of Cs isn't projected on, so the other atoms' shares take in part of that weight.", "The d shell of Y is wide enough to take in part of the neighbours' states, so its weight in the filled states can be too high.", "These states are calculated without spin–orbit coupling, which would split Cs 5p and I 5p.", "The remaining notes are on the crystal's structure and ground state.", "The gap of a halide in r²SCAN+rVV10 is typically 25 to 35% too narrow, by our tests.", "With spin–orbit coupling a gap in r²SCAN+rVV10 is usually too narrow, so it needn't be nearer the real one than the gap without."], "values": {"filled_shells": {"Cs 5p": {"electrons_per_atom": 6.0, "centre_eV": -7.01, "lower_mark_eV": -7.0, "upper_mark_eV": -7.0}, "Y 4d": {"electrons_per_atom": 1.7, "centre_eV": null, "lower_mark_eV": null, "upper_mark_eV": -0.8}, "I 5p": {"electrons_per_atom": 5.5, "centre_eV": -1.08, "lower_mark_eV": -2.2, "upper_mark_eV": -0.2}}, "shares_within_0.3_eV_of_the_valence_band_top_percent": {"I 5p": 98, "Y 4d": 1, "the rest": 1}, "shares_within_0.3_eV_of_the_conduction_band_bottom_percent": {"Y 4d": 85, "I 5p": 7, "the rest": 7}, "shares_of_the_highest_filled_state_percent": {"I 5p": 99, "the rest": 1}, "shares_of_the_lowest_empty_state_percent": {"Y 4d": 87, "I 5p": 4, "the rest": 8}}, "structure": {"cell": {"a": 9.925, "b": 13.484, "c": 11.141, "beta": 109.72}, "sites": [["Cs", "4e", 0, 0.3617, 0.25], ["Li", "4e", 0, 0.6866, 0.25], ["Y", "4a", 0, 0, 0], ["I", "4e", 0, 0.0831, 0.25], ["I", "8f", 0.1142, 0.201, 0.6052], ["I", "8f", 0.1984, 0.4222, 0.9519]], "relaxed_in": "r²SCAN+rVV10", "starting_structure": "a calculated one from the Alexandria database"}, "ground_state": {"method": "r²SCAN+rVV10", "program": "our DFT code", "energy_above_hull_meV_per_atom": 45, "magnetic_order": "none"}, "notes_on_the_results": {"notes": ["Part of Y 4d lies far down, among the s bands, which pull its lower mark down to −9.7 eV, and can pull its centre too, which comes out at −2.29 eV, so neither is given as a value.", "The highest energy at which Cs 5p holds most of the states is −6.94 eV, and the next band begins 3.75 eV above that."]}, "run_times": {"this_property": ["Our DFT code, r²SCAN+rVV10 single point with density of states (16 atoms, 48 k-points, 384-point k-mesh for the density of states): 1.9 min on 16 vCPUs (Intel Xeon)."]}}